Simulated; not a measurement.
{"formula": "YNi2Rh3", "space_group": "P6/mmm", "property": "optical response and colour of a metal", "method": {"name": "r²SCAN", "program": "dft", "known_error": "In our tests on 21 metals, its reflectance near 633 nm missed the measured one by 4 percentage points in the median, but by 19 to 28 in copper, TiN and AuAl₂, and in an earlier test by 38 in VN."}, "notes": ["The spectrum is that of independent particles, without local fields or spin–orbit coupling. The free electrons' damping isn't calculated, but taken as 0.1 eV. The transitions between bands are smeared by 0.1 eV, and their lifetimes, which would smooth peaks and dips, are left out.", "A reflectance is a flat surface's at normal incidence, and the colour is that of its mirror reflection in daylight. They and ε are means over polarisations. The film is free-standing and has that mean ε, and the sunlight is AM1.5G. The sphere is far smaller than the wavelength, and a value for a range is a mean over photon energy.", "The lowest plasmon is taken as the first energy at which ε₁ rises through zero with an ε₂ under 2, or under 5 if that zero is sharp. The strongest peak of energy loss can lie far higher. Over 8 eV ε₁ often grazes zero, so the plasmon can be many eV wide, and another zero could have counted. Its energy hasn't been tested against measurement."], "structure": {"cell": {"a": 5.155, "c": 3.994}, "sites": [["Y", "1a", 0, 0, 0], ["Ni", "2c", "1/3", "2/3", 0], ["Rh", "3g", 0.5, 0, 0.5]], "relaxed_in": "r²SCAN", "starting_structure": "a calculated one from the Alexandria database"}, "values": {"unscreened_plasma_energy_of_free_electrons_eV": 5.03, "least_unscreened_plasma_energy_over_polarisations_eV": 4.71, "polarisation_of_plasmon_and_onset": "none, as they are those of the mean ε", "lowest_plasmon_eV": 9.55, "interband_onset_eV": null, "reflectance_percent": {"450 nm": 65, "550 nm": 67, "633 nm": 69, "650 nm": 69}, "permittivity_at_633_nm": {"ε1": -13, "ε2": 26}, "interband_ε2": {"0.5 eV": 106, "0.75 eV": 68, "1 eV": 61, "1.25 eV": 41, "1.5 eV": 33, "2 eV": 25, "3 eV": 13, "5 eV": 5.3}, "plasmonic_quality_−ε1/ε2_at_633_nm": 0.5, "colour_CIELAB": {"L*": 86, "a*": 0, "b*": 2, "C*": 2}, "sunlight_absorbed_by_an_opaque_piece_percent": 29, "daylight_through_a_10_nm_film_percent": 17, "width_of_hyperbolic_range_eV": 0.0, "absorption_of_a_small_sphere_in_water_um2_per_um3": {"400 to 700 nm": 12, "700 to 1350 nm": 3.3}, "mean_interband_ε2_from_800_to_2500_nm": 57}, "ground_state": {"method": "r²SCAN", "program": "dft", "energy_above_hull_meV_per_atom": 38, "magnetic_order": "none"}, "notes_on_the_results": {"notes": ["The free electrons' plasma energy is 5.03 eV (5.2 across c and 4.7 along c). With the transitions between bands, the lowest plasmon lies at 9.55 eV, where the mean ε₁ rises through zero and ε₂, with the free electrons' part, is 1.3.", "The mean ε₂ of the transitions between bands is already over 1 at 0.3 eV, the lowest energy that is looked at, so no onset is given. A clear window, in which it stays under 1 just above the plasmon, is looked for only where the plasmon lies under 5 eV.", "At 633 nm, depending on the polarisation, it reflects 66% across c and 74% along c, a contrast of 8 points.", "The absorption of a small sphere of it in water has no strong, clear peak between 0.5 and 5 eV, but rises to 101 μm² per μm³ by 5 eV. The sphere's plasmon needs ε₁ near −3.5 and a small ε₂."]}, "run_times": {"this_property": ["r²SCAN single point with independent-particle optics (6 atoms, 891 k-points, 110 bands, k·p interpolation between the k-points): 83 s on 4 vCPUs (AMD EPYC)."]}}